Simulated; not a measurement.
{"formula": "K3Cr2P3S12", "space_group": "P2_1/c", "property": "relaxed structure and ground state", "method": {"name": "PBEsol", "program": "VASP 6.6.1", "in_general": "The crystal is relaxed with density functional theory in VASP, a plane-wave PAW code, using PBEsol, a GGA functional, with spin. DFT starts from a learned potential's guess (PET-MAD or PET-OMat) where that lies near the starting structure, and from the starting structure too where the guess goes far. A few collinear magnetic orders are tried wherever a moment survives, and the relaxation keeps the starting symmetry unless such an order lowers it. All this is at 0 K, for perfectly ordered crystals, without zero-point energy, spin–orbit coupling, a Hubbard U or long-range dispersion forces. VASP gives the energies, forces and stresses, and our own optimiser moves the atoms and the cell, with the stress corrected for the finite cutoff."}, "values": {"volume_Å3_per_atom": 26.37, "density_g_per_cm3": 2.2, "formation_energy_eV_per_atom": -0.721, "band_gap_eV": 1.48, "least_direct_gap_eV": 1.49, "magnetic_order": "antiferromagnetic", "net_spin_moment_μB_per_formula_unit": 0.0, "largest_atomic_spin_moment_μB": 2.55}, "structure": {"cell": {"a": 9.725, "b": 12.302, "c": 19.268, "beta": 113.76}, "sites": [["K", "4e", 0.2065, 0.1208, 0.2072], ["K", "4e", 0.2744, 0.0646, 0.5441], ["K", "4e", 0.3041, 0.0864, 0.8729], ["Cr", "4e", 0.2356, 0.7369, 0.7938], ["Cr", "4e", 0.2238, 0.7236, 0.6065], ["P", "4e", 0.0277, 0.1734, 0.3509], ["P", "4e", 0.2394, 0.7377, 0.4516], ["P", "4e", 0.4839, 0.6355, 0.7516], ["S", "4e", 0.0645, 0.6674, 0.671], ["S", "4e", 0.0587, 0.6243, 0.0732], ["S", "4e", 0.0839, 0.6055, 0.2543], ["S", "4e", 0.1104, 0.6615, 0.8657], ["S", "4e", 0.1133, 0.6343, 0.4858], ["S", "4e", 0.2498, 0.1655, 0.388], ["S", "4e", 0.2932, 0.1296, 0.7066], ["S", "4e", 0.3769, 0.6666, 0.4068], ["S", "4e", 0.3785, 0.5662, 0.6458], ["S", "4e", 0.3696, 0.6871, 0.0517], ["S", "4e", 0.3905, 0.7064, 0.2291], ["S", "4e", 0.39, 0.5782, 0.8228]], "relaxed_in": "PBEsol", "starting_structure": "a measured one from the Crystallography Open Database", "before_relaxation": {"space_group": "P2_1/c", "cell": {"a": 9.733, "b": 12.061, "c": 19.311, "beta": 112.65}, "sites": [["K", "4e", 0.2, 0.1284, 0.203], ["K", "4e", 0.279, 0.0841, 0.551], ["K", "4e", 0.29, 0.1001, 0.886], ["Cr", "4e", 0.218, 0.7272, 0.781], ["Cr", "4e", 0.2227, 0.7207, 0.6046], ["P", "4e", 0.027, 0.1618, 0.354], ["P", "4e", 0.244, 0.7408, 0.462], ["P", "4e", 0.487, 0.6349, 0.746], ["S", "4e", 0.064, 0.6675, 0.665], ["S", "4e", 0.071, 0.628, 0.067], ["S", "4e", 0.091, 0.607, 0.253], ["S", "4e", 0.103, 0.668, 0.876], ["S", "4e", 0.115, 0.609, 0.474], ["S", "4e", 0.247, 0.1703, 0.387], ["S", "4e", 0.286, 0.123, 0.722], ["S", "4e", 0.358, 0.684, 0.399], ["S", "4e", 0.381, 0.56, 0.64], ["S", "4e", 0.383, 0.679, 0.062], ["S", "4e", 0.395, 0.703, 0.233], ["S", "4e", 0.411, 0.582, 0.832]]}}, "measured": ["Measured at an unlisted temperature: a = 9.733 Å, b = 12.061 Å, c = 19.311 Å and β = 112.65° (Coste et al., Journal of Solid State Chemistry 162, 195, 2001; COD 1525826). The relaxed volume is 0.8% larger. In the measured cell, the relaxed fractional coordinates put the farthest atom 0.39 Å from its measured place. One Cr atom's nearest P in the measured crystal lies at 2.85 Å, and in the relaxed one those two lie 3.05 Å apart. Either the calculation or the measurement may be at fault, since published coordinates are often much less sure than the cell."], "notes_on_the_results": {"notes": ["Relaxed K₃Cr₂P₃S₁₂: space group P2_1/c, 80 atoms in the primitive cell, 26.37 Å³ per atom, 2.20 g/cm³", "Neighbours: K1 has 9 S at 3.19 to 3.89 Å. K2 has 6 S at 3.16 to 3.33 Å. K3 has 6 S at 3.13 to 3.48 Å [1 more S at 4.03 Å]. Cr1 and Cr2 have 6 S at 2.35 to 2.45 Å [CrS₆ octahedron, angles 82 to 104°]. P1, P2 and P3 have 4 S at 1.99 to 2.12 Å. S1 has 1 P at 2.12 Å, 2 Cr at 2.43 and 2.45 Å and 2 K at 3.48 and 3.77 Å. S2, S3, S9 and S12 have 1 P at 2.05 to 2.06 Å, 1 Cr at 2.37 to 2.39 Å (P–S–Cr 88 to 90°) and 2 K at 3.20 to 3.38 Å. S4 and S5 have 1 P at 2.04 to 2.05 Å, 1 Cr at 2.37 to 2.40 Å (P–S–Cr 86 to 87°) and 1 K at 3.77 to 3.89 Å. S6 and S7 have 1 P at 1.99 Å and 3 K at 3.13 to 3.38 Å. S8 and S10 have 1 P at 2.05 to 2.06 Å, 1 Cr at 2.35 to 2.37 Å (P–S–Cr 86 to 87°) and 1 K at 3.20 to 3.22 Å. S11 has 1 P at 2.12 Å, 2 Cr at 2.41 and 2.42 Å and 1 K at 3.75 Å. The shortest Cr–Cr distance is 3.57 Å and K–P 3.77 Å.", "DFT ends in this structure both from the starting structure and from a learned potential's guess.", "Formation energy: −0.721 eV per atom, from bcc K (space group Im-3m), bcc Cr (space group Im-3m), black P (space group Cmce; measured enthalpies usually start from red P or else from white P, which lies higher) and orthorhombic S₈ (space group Fddd).", "Magnetism: antiferromagnetic, with no net moment. Spins are parallel out to 3.57 Å, and opposed in all of the Cr1–Cr2 pairs at 6.09 Å and in all of the Cr2–Cr2 pairs at 7.19 Å. The moments within atomic spheres, whose radii are about 0.4 of each atom's shortest bond and so grow with it, are Cr1 ±2.55, Cr2 ±2.55, S1 ±0.03, S11 ±0.03 μB. A doubled cell would be over our limit of 80 atoms, so spins that are one cell apart were parallel in every start.", "This is the lowest state found from six collinear starts. On the structure relaxed from parallel spins, rougher runs with fewer k-points give the states these energies in meV per Cr, by the share of pairs that are opposed: this order (none of Cr1–Cr2 at 3.56 Å, all at 6.11 Å and all of Cr2–Cr2 at 7.18 Å), −8.6; none of Cr1–Cr2 at 3.56 Å, all at 6.11 Å and none of Cr2–Cr2 at 7.18 Å, −8.6; all of Cr1–Cr2 at 3.56 Å, all at 6.11 Å and all of Cr2–Cr2 at 7.18 Å, −2.6; parallel, 0. With each relaxed and with the full k-points, this state lies 9.3 meV per Cr below parallel spins. The list leaves out further states, from −2.4 up.", "Band gap (PBEsol): 1.48 eV, indirect, from the zone-boundary point k = (0.5, 0, 0) to Γ. The least direct gap is 1.49 eV, at Γ. Here k is in the reciprocal axes of the conventional cell."]}, "run_times": {"this_calculation": ["The learned potential PET-OMat, first guess at the structure, which DFT may not use (80 atoms): 22 s on 4 vCPUs (AMD EPYC).", "VASP, PBEsol single point, 11 runs (80 atoms): from 8.4 min (4 k-points, light settings) to 70 min (12 k-points, spin-polarised) on 32 vCPUs, summing to 5.4 h.", "The learned potential PET-OMat, finite-difference Hessian to precondition DFT's relaxation, 4 runs (80 atoms): 23 to 32 s each on 4 vCPUs (Intel Xeon), summing to 1.7 min.", "VASP, PBEsol relaxation, 4 runs (80 atoms, spin-polarised): from 78 min (4 k-points, 3 steps) to 3.0 h (4 k-points, 9 steps) on 32 vCPUs, summing to 8.5 h.", "VASP, PBEsol single point with band energies (80 atoms, 12 k-points, bands at 58 k-points, spin-polarised): 8.8 h on 32 vCPUs (AMD EPYC).", "Together these used 728 vCPU-hours."]}}